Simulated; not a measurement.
{"formula": "Hg3CdTe4", "space_group": "P-43m", "property": "vacancy", "of": {"defect": "Hg vacancy", "charge": 0}, "method": {"name": "r²SCAN+rVV10 supercell, relaxed in a fixed cell", "program": "dft", "known_error": "In 25 pure metals the vacancy's energy was 0.3 eV from the measured one on average and up to 1.1 eV off; no alloy or metallic compound was checked, and of magnetic compounds only two oxides, whose O vacancies were 0.3 and 0.9 eV too high."}, "notes": ["The values leave out spin–orbit coupling."], "caution": "The crystal's structure or ground state is in some doubt; see the notes after the results.", "values": {"formation_energy_with_its_atom_put_in_its_element_eV": null, "element_as": null, "change_of_net_moment_muB": null}, "structure": {"cell": {"a": 6.525}, "sites": [["Hg", "3c", 0, 0.5, 0.5], ["Cd", "1a", 0, 0, 0], ["Te", "4e", 0.2496, 0.2496, 0.2496]], "relaxed_in": "r²SCAN+rVV10", "starting_structure": "a calculated one from the Materials Project"}, "ground_state": {"method": "r²SCAN+rVV10", "program": "dft", "energy_above_hull_meV_per_atom": 4, "magnetic_order": "none"}, "notes_on_the_results": {"notes": ["Its energy isn't settled. The electrons or holes that it frees crowd the bands of so small a supercell, which can make its energy far too high. In a supercell of 48 atoms that repeats every 11.3 Å, the calculation gave 1.49 eV for the vacancy, against solid Hg (space group R-3m). A lone vacancy's energy in this crystal may be very different, so nothing here counts as a value. A learned potential (PET-OMat) gave DFT its first guess.", "The remaining notes are on the crystal's structure and ground state.", "The ground state's bands, in r²SCAN+rVV10, touch or overlap only slightly, and that functional can close a real gap."]}, "run_times": {"this_property": ["The learned potential PET-OMat, relaxations of a supercell with a vacancy (47 atoms, 1 defect position): 18 s on 16 vCPUs (Intel Xeon).", "r²SCAN+rVV10 relaxation in a fixed cell, 3 runs (12 k-points): from 71 s (47 atoms, 4 steps) to 92 s (47 atoms, 5 steps) on 16 vCPUs (AMD EPYC), summing to 4.0 min.", "r²SCAN+rVV10 single point (8 atoms, 576 k-points): 4 s on one H100 GPU.", "r²SCAN+rVV10 single point (8 atoms, 72 k-points): 25 s on 4 vCPUs (Intel Xeon Platinum 8488C).", "r²SCAN+rVV10 single point, 2 runs (47 atoms): 74 s (12 k-points) and 3.3 min (96 k-points) on 16 vCPUs (AMD EPYC).", "Together these used 2.4 vCPU-hours and 4 s of an H100.", "Its runs, timed or not, include those on the perfect crystal, but not any shared ones behind its element's energy."]}}